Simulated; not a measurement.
{"formula": "Mn2TaSe6", "space_group": "C2/m", "property": "electric field gradients and quadrupole couplings", "method": {"name": "r²SCAN+rVV10", "program": "dft", "known_error": "In our tests on 74 crystals, none a known magnet or with a U, 83 quadrupole couplings lay typically 10% from the measured ones, but small ones can be far off, and in four salts with nearly degenerate d orbitals Fe's Mössbauer splittings were mostly 1.6 to 3 times too large."}, "notes": ["The gradients are for atoms at rest. Vzz is the tensor's principal value of largest size. A coupling is the size of eQVzz/h, for the isotope's tabulated quadrupole moment Q (Stone, IAEA, INDC(NDS)-0833, 2021). A site's number counts its element's sites in the structure's order.", "Spin–orbit coupling is left out, which can move the gradients at and beside Ta. In our tests it moved some heavy elements' by next to nothing, and Bi's in Bi₂Se₃ by over half.", "The gradients are those of the magnetic state, whose order, uneven filling of the orbitals or slight distortion can give a site a gradient or an asymmetry that the structure's symmetry forbids. Where it makes a site's atoms differ, the largest is given. An NQR line leaves out the hyperfine field of that order, which would split it.", "The remaining notes are on the crystal's structure and ground state.", "Without a U, r²SCAN+rVV10 can turn an insulating sulfide or selenide with moments into a metal, as r²SCAN did GaV₄S₈ in our tests, though most such metals had no gap in HSE06 either.", "r²SCAN+rVV10 can give a metal moments that are too large, or that the real one lacks, and can choose the wrong order."], "caution": "Some of these results are doubtful; see the notes after them.", "values": {"sites": {"Mn": {"Vzz_1e21_V_per_m2": 1.52, "asymmetry": 0.02, "Vzz_axis": "at 15° to its shortest bond (to Se)", "isotope": "55Mn", "quadrupole_coupling_size_MHz": 12.1, "highest_NQR_line_MHz": 3.64}, "Ta": {"Vzz_1e21_V_per_m2": 14.1, "asymmetry": 0.47, "isotope": "181Ta", "quadrupole_coupling_size_MHz": 1081, "highest_NQR_line_MHz": 226}, "Se1": {"Vzz_1e21_V_per_m2": -8.16, "asymmetry": 0.06}, "Se2": {"Vzz_1e21_V_per_m2": -13.6, "asymmetry": 0.06}, "Se3": {"Vzz_1e21_V_per_m2": 9.81, "asymmetry": 0.32}}}, "structure": {"cell": {"a": 13.442, "b": 3.565, "c": 8.612, "beta": 106.74}, "sites": [["Mn", "4i", 0.3325, 0, 0.6665], ["Ta", "2a", 0, 0, 0], ["Se", "4i", 0.1444, 0, 0.5233], ["Se", "4i", 0.1955, 0, 0.1408], ["Se", "4i", 0.4726, 0, 0.2018]], "relaxed_in": "r²SCAN+rVV10", "starting_structure": "a calculated one from the Alexandria database"}, "ground_state": {"method": "r²SCAN+rVV10", "program": "dft", "energy_above_hull_meV_per_atom": 26, "magnetic_order": "ferromagnetic"}, "notes_on_the_results": {"notes": ["By Löwdin's projections, Mn's d orbitals hold 5.43 electrons, and dxy + dx²−y² − (dxz + dyz)/2 − dz² is +0.02, with z along the axis of Vzz. These counts move charge from anions to cations, so they compare only between sites with like neighbours, and to about 0.03 electron. A positive imbalance makes Vzz more positive, but uneven p orbitals, which aren't counted, often outweigh it.", "At Ta, Se1, Se2 and Se3, a coarser mesh of k-points may change the gradient by up to a quarter, or by 0.04 × 10²¹ V/m² where it is small."]}, "run_times": {"this_property": ["r²SCAN+rVV10 single point with electric field gradients, 2 runs (9 atoms, spin-polarised): 2.0 min (972 k-points) and 2.5 min (2,304 k-points) on 16 vCPUs (AMD EPYC).", "r²SCAN+rVV10 single point (9 atoms, 640 k-points, spin-polarised): 59 s on 16 vCPUs (AMD EPYC).", "Together these used 88 vCPU-minutes."]}}